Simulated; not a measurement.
{"formula": "La3Zn4Si2", "space_group": "C2/m", "property": "Bader charges", "method": {"name": "r²SCAN, with Bader's analysis of the density", "program": "our DFT code", "known_error": "In our tests on over 100 crystals, our DFT code's and VASP's mean charges of an element differed by 0.01 e in the median, and by about 0.3 e at most, in perchlorates, where our DFT code's match a calculation with all the electrons."}, "notes": ["Sites are numbered by element in the order of the structure's list, and are given only where an element's atoms differ by 0.05 e or more.", "A Bader charge is not an oxidation state: in a salt it's usually smaller, and in an alloy it also counts how the atoms share the space.", "Our own script averages the atoms' charges, and gives any maximum of the density on a bond between two like atoms of a non-metal or metalloid to those atoms.", "Electrons between the atoms, as in an electride, count as an atom's unless the density has a maximum there."], "values": {"mean_charges_e": {"La": 1.46, "Zn": -0.5, "Si": -1.2}, "charges_of_unlike_sites_e": {"Zn1": -0.46, "Zn2": -0.54}, "mean_basin_volumes_Å3": {"La": 23.6, "Zn": 20.5, "Si": 26.4}}, "structure": {"cell": {"a": 11.397, "b": 4.256, "c": 8.679, "beta": 101.99}, "sites": [["La", "2a", 0, 0, 0], ["La", "4i", 0.3314, 0, 0.3457], ["Zn", "4i", 0.0384, 0, 0.3704], ["Zn", "4i", 0.2637, 0, 0.9284], ["Si", "4i", 0.3874, 0, 0.7232]], "relaxed_in": "r²SCAN", "starting_structure": "a calculated one from the Alexandria database"}, "ground_state": {"method": "r²SCAN", "program": "our DFT code", "energy_above_hull_meV_per_atom": 21, "magnetic_order": "none"}, "run_times": {"this_property": ["Our DFT code, r²SCAN single point with Bader charges (9 atoms, 480 k-points): 17 s on 16 vCPUs (AMD EPYC)."]}}